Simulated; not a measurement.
{"formula": "C16H15ClN2O2S", "space_group": "P-1", "property": "Bader charges", "method": {"name": "r²SCAN+rVV10, with Bader's analysis of the density", "program": "our DFT code", "known_error": "In our tests on over 100 crystals, our DFT code's and VASP's mean charges of an element differed by 0.01 e in the median, and by about 0.3 e at most, in perchlorates, where our DFT code's match a calculation with all the electrons."}, "notes": ["Sites are numbered by element in the order of the structure's list, and are given only where an element's atoms differ by 0.05 e or more.", "A Bader charge is not an oxidation state: in a salt it's usually smaller, and in an alloy it also counts how the atoms share the space.", "Our own script averages the atoms' charges, and gives any maximum of the density on a bond between two like atoms of a non-metal or metalloid to those atoms.", "The remaining notes are on the crystal's structure and ground state.", "In a crystal of molecules, the gap in r²SCAN+rVV10 was typically 35 to 45% narrower than by G₀W₀ in our tests."], "structure": {"cell": {"a": 7.138, "b": 9.092, "c": 11.898, "alpha": 84.54, "beta": 85.32, "gamma": 71.79}, "sites": [["C", "2i", -0.001, 0.0151, 0.2362], ["C", "2i", 0.0165, 0.2774, 0.515], ["C", "2i", 0.0226, 0.9107, 0.1416], ["C", "2i", 0.0464, 0.9137, 0.3451], ["C", "2i", 0.0693, 0.1794, 0.612], ["C", "2i", 0.1515, 0.7164, 0.5392], ["C", "2i", 0.2134, 0.9075, 0.4003], ["C", "2i", 0.2514, 0.7663, 0.0027], ["C", "2i", 0.2685, 0.8093, 0.4974], ["C", "2i", 0.2808, 0.5586, 0.8816], ["C", "2i", 0.2808, 0.437, 0.819], ["C", "2i", 0.4009, 0.5586, 0.2672], ["C", "2i", 0.4036, 0.4373, 0.2045], ["C", "2i", 0.4517, 0.8019, 0.5537], ["C", "2i", 0.438, 0.6228, 0.8727], ["C", "2i", 0.4423, 0.3789, 0.7453], ["H", "2i", 0.0973, 0.0864, 0.221], ["H", "2i", 0.1063, 0.3498, 0.4814], ["H", "2i", 0.1543, 0.9097, 0.7604], ["H", "2i", 0.193, 0.6382, 0.6142], ["H", "2i", 0.1988, 0.1758, 0.6553], ["H", "2i", 0.1598, 0.3882, 0.8279], ["H", "2i", 0.3038, 0.9794, 0.3658], ["H", "2i", 0.3094, 0.9208, 0.101], ["H", "2i", 0.2768, 0.6041, 0.3262], ["H", "2i", 0.4178, 0.8527, 0.6357], ["H", "2i", 0.3833, 0.0723, 0.86], ["H", "2i", 0.4493, 0.2828, 0.6962], ["H", "2i", 0.4833, 0.0928, 0.1109], ["H", "2i", 0.4603, 0.1358, 0.4981], ["H", "2i", 0.4569, 0.3182, 0.43], ["O", "2i", 0.1066, 0.1457, 0.8777], ["O", "2i", 0.4792, 0.9919, 0.1464], ["N", "2i", 0.2, 0.874, 0.0819], ["N", "2i", 0.4179, 0.7402, 0.9418], ["S", "2i", 0.1001, 0.6551, 0.9789], ["Cl", "2i", 0.2127, 0.3565, 0.2239]], "relaxed_in": "r²SCAN+rVV10", "starting_structure": "a measured one from the Crystallography Open Database"}, "values": {"mean_charges_e": {"C": 0.16, "H": 0.16, "O": -1.24, "N": -1.32, "S": 0.34, "Cl": -0.25}, "charges_of_unlike_sites_e": {"C1": 0.0, "C2": -0.04, "C3": 1.49, "C4": -0.03, "C5": -0.05, "C6": -0.05, "C7": -0.03, "C8": 1.02, "C9": -0.01, "C10": -0.23, "C11": 0.01, "C12": 0.01, "C13": 0.05, "C14": -0.02, "C15": 0.51, "C16": -0.02, "H1": 0.06, "H2": 0.05, "H3": 0.05, "H4": 0.05, "H5": 0.04, "H6": 0.1, "H7": 0.06, "H8": 0.56, "H9": 0.09, "H10": 0.02, "H11": 0.62, "H12": 0.06, "H13": 0.62, "H14": 0.02, "H15": 0.03, "N1": -1.37, "N2": -1.28}, "mean_basin_volumes_Å3": {"C": 9.8, "H": 5.7, "O": 18.2, "N": 14.3, "S": 22.7, "Cl": 29.3}}, "ground_state": {"method": "r²SCAN+rVV10", "program": "our DFT code", "energy_above_hull_meV_per_atom": 194, "magnetic_order": "none"}, "notes_on_the_results": {"notes": ["The remaining notes are on the crystal's structure and ground state.", "Its volume ends 5% smaller than in the measured structure from which it began. The calculation leaves out thermal and zero-point expansion."]}, "run_times": {"this_property": ["Our DFT code, r²SCAN+rVV10 single point with Bader charges (74 atoms, 64 k-points): 43 s on 16 vCPUs (AMD EPYC)."]}}